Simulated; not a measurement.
{"formula": "FeSiP3O11", "space_group": "R-3c", "property": "band gap", "method": {"name": "HSE06, without phonons or spin–orbit coupling", "program": "dft", "known_error": "In our tests on 44 magnetic insulators of 3d metals, HSE06 missed the measured gap, mostly an edge of absorption, by 0.7 eV on average, and was usually too wide."}, "notes": ["Excitations within a partly filled d shell can absorb light far below this gap.", "Coordinates of k are in the reciprocal axes of the conventional cell.", "The remaining notes are on the crystal's structure and ground state.", "r²SCAN+U can choose the wrong magnetic order, or give one to a crystal that really has none."], "values": {"band_gap_eV": 4.44, "gap_type": "indirect, but nearly direct", "valence_top_at": "Γ", "conduction_bottom_at": "zone-boundary point k = (0, 0.5, 1)", "least_direct_gap_eV": 4.45, "least_direct_gap_at": "zone-boundary point k = (0, 0.5, 1)", "sizes_of_the_largest_moments_within_atomic_spheres_μB": {"Fe": 4.14}}, "structure": {"cell": {"a": 8.326, "c": 39.23}, "sites": [["Fe", "12c", 0, 0, 0.158], ["Si", "12c", 0, 0, 0.0402], ["P", "36f", 0.0005, 0.2945, 0.2133], ["O", "6b", 0, 0, 0], ["O", "18e", 0.2101, 0, 0.25], ["O", "36f", 0.0434, 0.2016, 0.5534], ["O", "36f", 0.0771, 0.2199, 0.8719], ["O", "36f", 0.0898, 0.2256, 0.1887]], "relaxed_in": "r²SCAN+U (U = 2.5 eV on Fe)", "starting_structure": "a measured one from the Crystallography Open Database"}, "ground_state": {"method": "r²SCAN+U", "program": "dft", "energy_above_hull_meV_per_atom": 0, "band_gap_eV": 3.25, "magnetic_order": "antiferromagnetic"}, "run_times": {"this_property": ["HSE06 single point with band energies (64 atoms, 16 k-points, bands at 2 k-points, spin-polarised): 2.4 min on 32 vCPUs (AMD EPYC)."]}}